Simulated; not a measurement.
{"formula": "InAsSe3S", "space_group": "P1", "property": "band gap", "method": {"name": "HSE06, without phonons or spin–orbit coupling, but for the values that name the coupling", "program": "dft", "known_error": "In our tests on 150 semiconductors to which it gave 1 to 4 eV, HSE06 missed the measured gap by 0.3 eV on average, and was up to about 1 eV too narrow in ionic ones."}, "notes": ["Coordinates of k are in the reciprocal axes of the conventional cell."], "structure": {"cell": {"a": 5.827, "b": 5.88, "c": 6.371, "alpha": 117.74, "beta": 116.73, "gamma": 89.52}, "sites": [["In", "1a", 0, 0, 0], ["As", "1a", 0.757, 0.2529, 0.4951], ["Se", "1a", 0.1447, 0.1709, 0.7561], ["Se", "1a", 0.4249, 0.8593, 0.2346], ["Se", "1a", 0.6156, 0.5863, 0.7544], ["S", "1a", 0.8446, 0.373, 0.2566]], "relaxed_in": "r²SCAN+rVV10", "starting_structure": "a calculated one from the Open Quantum Materials Database"}, "values": {"band_gap_eV": 1.94, "gap_type": "indirect", "valence_top_at": "Γ", "conduction_bottom_at": "zone-boundary point k = (0, 0, 0.5)", "least_direct_gap_eV": 2.42, "least_direct_gap_at": "Γ", "band_gap_with_spin_orbit_eV": 1.92}, "ground_state": {"method": "r²SCAN+rVV10", "program": "dft", "energy_above_hull_meV_per_atom": 96, "band_gap_eV": 1.33, "magnetic_order": "none"}, "notes_on_the_results": {"notes": ["The gap with spin–orbit coupling is HSE06's, less the 0.02 eV that the coupling takes from the gap in r²SCAN on this structure."]}, "run_times": {"this_property": ["HSE06 single point with band energies (6 atoms, 5×5×5 k-mesh, bands at 10 k-points): 30 s on 16 vCPUs (AMD EPYC).", "r²SCAN single point, 2 runs (6 atoms): 10 s (4×4×4 k-mesh) and 41 s (294 k-points) on 4 vCPUs (AMD EPYC).", "r²SCAN single point with band energies (6 atoms, 4×4×4 k-mesh, bands at 228 k-points): 15 s on 16 vCPUs (Intel Xeon).", "r²SCAN single point with band energies, 2 runs (6 atoms, 4×4×4 k-mesh): 9 s (bands at 15 k-points) and 23 s (bands at 66 k-points) on 4 vCPUs.", "r²SCAN+SOC single point with band energies (6 atoms, 4×4×4 k-mesh, with a search for the band edges over many further k-points): 25 s on 16 vCPUs (AMD EPYC).", "Together these used 24 vCPU-minutes.", "Of these, the runs added for a study of the band edges with spin–orbit coupling (methods run: r²SCAN, r²SCAN+SOC) used 16 vCPU-minutes.", "A calculation may also rest on runs that weren't added for it."]}}